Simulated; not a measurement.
{"formula": "NbCu2Zn", "space_group": "P4/mmm", "property": "plasma frequency and Fermi velocity", "method": {"name": "r²SCAN", "program": "The DFT code and BoltzTraP2 26.3.1", "known_error": "In our tests on 28 metals, its plasma frequencies missed the measured ones by 13% in the median and were mostly too high, most of all in the magnets Fe and FeSn, at 1.7 and 2.6 times the measured."}, "notes": ["BoltzTraP2 interpolated the bands from 355 irreducible k-points. The sums over the Fermi surface are at 300 K, without spin–orbit coupling. The plasma frequency is Drude's, unscreened. All electrons are taken to have one mean free path λ, which isn't calculated. Correlations that make electrons heavier are left out."], "structure": {"cell": {"a": 2.737, "c": 7.27}, "sites": [["Nb", "1a", 0, 0, 0], ["Cu", "2h", 0.5, 0.5, 0.2731], ["Zn", "1b", 0, 0, 0.5]], "relaxed_in": "r²SCAN", "starting_structure": "a calculated one from the Alexandria database"}, "values": {"plasma_frequency_eV": 7.32, "rms_fermi_velocity_1e5_m_per_s": 6.83, "resistivity_times_mean_free_path_1e-16_ohm_m2": 6.76, "lowest_plasma_frequency_eV": 5.47, "highest_plasma_frequency_eV": 8.1, "resistivity_times_mean_free_path_along_best_axis_1e-16_ohm_m2": 5.62, "resistivity_times_mean_free_path_along_worst_axis_1e-16_ohm_m2": 11.4}, "ground_state": {"method": "r²SCAN", "program": "dft", "energy_above_hull_meV_per_atom": 69, "magnetic_order": "none"}, "notes_on_the_results": {"notes": ["The plasma frequency is 8.10 eV in the ab plane and 5.47 along c, with a root mean square of 7.32. On their own k-mesh, these sums have 0.60 states per eV and atom at the Fermi level.", "The resistivity times λ is 5.62 × 10⁻¹⁶ Ω m² in the ab plane and 11.4 along c, with a harmonic mean of 6.76."]}, "run_times": {"this_property": ["r²SCAN single point with band energies, 3 runs (4 atoms, 784 k-points): from 9 s (bands at 320 k-points) to 13 s (bands at 355 k-points) on 4 vCPUs (AMD EPYC), summing to 35 s.", "BoltzTraP2, band interpolation and Boltzmann transport, 2 runs (4 atoms, 4 bands): 10 s (355 irreducible k-points) and 11 s (140 irreducible k-points) on 4 vCPUs (Intel Xeon).", "Together these used 3.7 vCPU-minutes."]}}